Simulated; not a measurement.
{"formula": "TlMgRuF6", "space_group": "Cm", "property": "effective masses", "method": {"name": "r²SCAN without spin–orbit coupling or phonons, as the bare bands' conductivity masses, averaged over each edge's carriers at 300 K", "program": "The DFT code and BoltzTraP2 26.3.1"}, "notes": ["A carrier's mass is the harmonic mean over directions.", "The distance to the next band is the least at one k-point, among the states within 0.1 eV of the edge.", "Spin–orbit coupling on its heavy atoms can change the masses markedly.", "The moments are held in their order, which a real crystal may have lost at 300 K. Another order, even of nearly the same energy, can halve or double a heavy mass.", "Values are capped at 50 mₑ. A heavier mass is only rough, and the interpolation's noise can make it far too light.", "The remaining notes are on the crystal's structure and ground state.", "The magnetic orders were compared without spin–orbit coupling, which is strong on Ru, and can change which is lowest.", "r²SCAN can choose the wrong magnetic order, or give one to a crystal that really has none."], "caution": "Some of these results are doubtful; see the notes after them.", "values": {"electron_mass_mₑ": "over 50", "electron_masses_by_direction_mₑ": {"at 19° from the normal to the ab plane": "over 50", "along b": "over 50", "at 19° from a": "over 50"}, "electron_density_of_states_mass_mₑ": 20, "effective_density_of_conduction_states_at_300_K_per_cm3": 2.3e+21, "distance_to_the_next_conduction_band_of_its_spin_eV": 0.06, "hole_mass_mₑ": "over 50", "hole_masses_by_direction_mₑ": {"along b": "over 50", "at 12° from the normal to the ab plane": "over 50", "at 12° from a": "over 50"}, "hole_density_of_states_mass_mₑ": 21, "effective_density_of_valence_states_at_300_K_per_cm3": 2.4e+21, "distance_to_the_next_valence_band_of_its_spin_eV": 0.14}, "structure": {"cell": {"a": 12.689, "b": 7.314, "c": 7.341, "beta": 124.93}, "sites": [["Tl", "2a", 0, 0, 0], ["Tl", "2a", 0.1469, 0, 0.6513], ["Mg", "4b", 0.3222, 0.25, 0.4031], ["Ru", "2a", 0.5723, 0, 0.4066], ["Ru", "2a", 0.5719, 0, 0.9062], ["F", "2a", 0.2604, 0, 0.3618], ["F", "2a", 0.4926, 0, 0.0727], ["F", "2a", 0.6516, 0, 0.74], ["F", "2a", 0.884, 0, 0.4626], ["F", "4b", 0.1862, 0.2909, 0.087], ["F", "4b", 0.1989, 0.3047, 0.4838], ["F", "4b", 0.4496, 0.1981, 0.3347], ["F", "4b", 0.4547, 0.2066, 0.7239]], "relaxed_in": "r²SCAN", "starting_structure": "a calculated one from the Alexandria database"}, "ground_state": {"method": "r²SCAN", "program": "dft", "energy_above_hull_meV_per_atom": 41, "magnetic_order": "antiferromagnetic", "kind_of_order_is_decided_in_this_method": false}, "notes_on_the_results": {"notes": ["Electrons: 220 mₑ at 19° from the normal to the ab plane, 280 along b and 9500 at 19° from a, with a harmonic mean of 360. Their density-of-states mass, with all bands and valleys, is 20.5 mₑ. At the edge's own wavevector, the next band of its spin lies 0.08 eV higher. Among the states within 0.1 eV of the edge, that vertical distance falls to about 0.06 eV.", "Holes: 330 mₑ along b, 410 at 12° from the normal to the ab plane and 1600 at 12° from a, with a harmonic mean of 490. Their density-of-states mass, with all bands and valleys, is 20.9 mₑ. At the edge's own wavevector, the next band of its spin lies 0.16 eV lower. Among the states within 0.1 eV of the edge, that vertical distance falls to about 0.14 eV.", "The gap of these bands, 0.77 eV, is well under HSE06's, 2.67, so their edges may be other states than the real ones, or have other shapes.", "The magnetic cell is twice as large as the crystal's primitive cell. That folds the bands, so the next band can be the same one, brought from another wavevector.", "The remaining notes are on the crystal's structure and ground state.", "The crystal's relaxation began in space group Imma with 18 atoms in the primitive cell, and didn't keep that symmetry.", "The magnetic order is undecided, since a start with parallel spins from this structure ends lower.", "Relaxed from the crystal's structure, a start with parallel spins ends as low or lower, so the magnetic order is in doubt.", "Without a U, the gap in r²SCAN of a compound with moments on an open d shell can be several times too narrow."], "on_the_method": {"known_error": "We have no test on magnets or on bands as narrow as its electrons' and holes', whose masses depend strongly on the functional, and whose real carriers often hop as small polarons."}}, "run_times": {"this_property": ["r²SCAN single point with band energies, 4 runs (36 atoms, 72 k-points, spin-polarised): from 1.7 min (bands at 34 k-points) to 11 min (bands at 320 k-points) on 16 vCPUs (Intel Xeon), summing to 24 min.", "BoltzTraP2, band interpolation and Boltzmann transport (36 atoms, 14 bands, 34 irreducible k-points): 5 s on 4 vCPUs (AMD EPYC).", "Together these used 6.5 vCPU-hours."]}}